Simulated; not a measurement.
{"formula": "Ga3AlAs4", "space_group": "P-43m", "property": "a dopant's or impurity's charge states, levels and formation energy", "of": {"defect": "Cu on Al's site"}, "series": ["Guests on Al's site in Ga3AlAs4 (P-43m)", "Cu on Al's site in different crystals"], "results": {"r²SCAN": {"method": {"name": "r²SCAN supercell at one k-point, searched from several starting structures in PBEsol, corrected for its size, and set against HSE06's band edges, with the energies of the states that are stable or nearly so from a larger supercell of 96 atoms at four k-points", "program": "VASP 6.6.1 for the supercells and the alignment of the band edges, and our DFT code for the host's permittivities, gap in HSE06 and competing phases, with our own scripts for the search, the relaxations and the size correction", "known_error": "As it's run here, against 45 measured levels of 3d metals on a site (19 in Si or Ge), this method was 0.21 eV off on average, or 17% of the gap (101% at worst), and mostly too high, where guessing mid-gap is 24% off. Any that it didn't find in the gap (8) count as at its edge. That missed our pass mark, since it often mistook the change from one guest to another. As it's run here, 30 levels of 3d metals were 0.19 eV from measured ones on average, or 22% of their mean depth, and mostly too high. Any that it didn't find in the gap (1) count as at its edge. The tests of the method as it's run here weren't blind: the calculation, and our rules for which values count, were refined after results on those cases had been seen, though nothing was fitted to them. With earlier builds and no larger supercell, a blind test passed our mark on 28 levels of Ti to Cu, nearly all in tetrahedral semiconductors, whose depths were 0.18 eV from measured ones on average (21% of the mean depth), though both in gaps of over 3.5 eV were 0.8 eV too high. Localised holes have come out as much as 0.8 eV too deep, which for Zn in Ga₂O₃ was 108% of the measured depth. Formation energies were checked only for 8 interstitial 3d metals in Si, and were 0.43 eV (16%) from measured ones on average, and mostly too low.", "formation_energies": "They are VASP's, all raised by 0.02 eV, which is our DFT code's difference from it on single points at a charge of −2, each with its own elements. That is because VASP's PAW files here are lighter."}, "values": {"host_band_gap_in_HSE06_eV": 1.67, "stable_charges": [0, -1, -2], "transition_levels": [{"charges": "0/-1", "above_valence_band_eV": null, "below_conduction_band_eV": null}, {"charges": "-1/-2", "rests_on": "the carrier's orbital in the distorted cell without it, which avoids self-interaction", "above_valence_band_eV": 0.87, "below_conduction_band_eV": 0.8}], "formation_energy_with_fermi_level_at_valence_band_top_eV": {"+1": 1.67, "0": 1.28, "-1": 1.56, "-2": 2.43}, "formation_energy_with_fermi_level_in_mid_gap_eV": 0.72, "growth_for_these_energies": {"favours_the_defect": "most", "chemical_potentials_from_elements_at_0_K_eV": {"Cu": 0.0, "Al": -1.24}, "in_equilibrium_with": ["elemental Cu", "solid CuAs₁₀ (structure by analogy)", "solid AlAs from the Materials Project"]}, "unpaired_electrons": {"0": null, "-1": 1, "-2": 0}}, "bader_charges": {"method": "Bader's partition of r²SCAN's density in our DFT code, on VASP's structures and spins, in units of e. They are usually much smaller than formal charges.", "by_the_cell's_charge": {"0": {"guest": 0.29, "atom_that_it_replaces": 2.1, "nearest_neighbours": [{"element": "As", "count": 4, "mean_charge": -0.64, "in_the_perfect_crystal": -1.1}]}, "−2": {"guest": 0.19, "atom_that_it_replaces": 2.1, "nearest_neighbours": [{"element": "As", "count": 4, "mean_charge": -0.71, "in_the_perfect_crystal": -1.1}]}}}, "second_code": {"method": "Our DFT code repeated the stable states in r²SCAN as single points on VASP's structures and spins, with its own PAW files and its own energies of the elements. It then searched each for a lower electronic state, with the spin free and the atoms held. The structures, the band edges, any change in a larger supercell and any hydrogen-like estimate are taken from the first calculation, so those aren't checked. For a localised carrier only the closed shell at its structure was repeated, since its energy is taken from that.", "levels_above_valence_band": {"(−1/−2)": {"VASP_eV": 0.87, "dft_eV": 0.86, "difference_as_percent_of_the_gap": -0.2}}, "formation_energy_from_the_elements_in_mid_gap": {"VASP_eV": 1.94, "dft_eV": 1.96, "difference_as_percent": 0.9}, "search_by_charge": {"0": "It found no state more than 0.05 eV lower.", "−2": "It found no state more than 0.05 eV lower."}}}, "HSE06": {"method": {"name": "HSE06 supercell at one k-point, with the atoms relaxed from where r²SCAN left them after a search in PBEsol, and also from where the other hybrid did, and corrected for its size, with r²SCAN's changes of energy in a larger supercell of 96 atoms at four k-points", "program": "Our DFT code, after the semilocal runs in VASP 6.6.1, with our own scripts for the search, the relaxations and the size correction", "known_error": "As it's run here, against 45 measured levels of 3d metals on a site (19 in Si or Ge), this method was 0.18 eV off on average, or 16% of the gap (101% at worst), where guessing mid-gap is 24% off. Any that it didn't find in the gap (7) count as at its edge. That missed our pass mark, since it often mistook the change from one guest to another. As it's run here, 30 levels of 3d metals were 0.18 eV from measured ones on average, or 21% of their mean depth. Any that it didn't find in the gap (5) count as at its edge. The tests of the method as it's run here weren't blind: the calculation, and our rules for which values count, were refined after results on those cases had been seen, though nothing was fitted to them. It usually binds a localised hole less deeply than the study in r²SCAN does."}, "values": {"host_band_gap_eV": 1.67, "stable_charges": [0, -1, -2], "transition_levels": [{"charges": "0/-1", "above_valence_band_eV": 0.27, "below_conduction_band_eV": 1.4}, {"charges": "-1/-2", "above_valence_band_eV": 0.72, "below_conduction_band_eV": 0.95}], "capture_of_a_carrier": {"charge_before": -1, "captures": "electron", "zero_phonon_line_eV": 0.95, "relaxation_energy_eV": 0.17, "mean_phonon_energy_meV": 21, "huang_rhys_factor": 8.0, "classical_barrier_to_nonradiative_capture_eV": 0.93, "emission_peak_if_radiative_eV": 0.78, "emission_width_at_300_K_eV": 0.22}}}, "DD-RSH-CAM": {"method": {"name": "DD-RSH-CAM supercell at one k-point, with the atoms relaxed from where r²SCAN left them after a search in PBEsol, and corrected for its size, with r²SCAN's changes of energy in a larger supercell of 96 atoms at four k-points", "program": "Our DFT code, after the semilocal runs in VASP 6.6.1, with our own scripts for the search, the relaxations and the size correction", "known_error": "As it's run here, against 42 measured levels of 3d metals on a site (19 in Si or Ge), this method was 0.23 eV off on average, or 19% of the gap (89% at worst), where guessing mid-gap is 24% off. Any that it didn't find in the gap (7) count as at its edge. That missed our pass mark, since it often mistook the change from one guest to another. It gave no value for 3 more. As it's run here, 27 levels of 3d metals were 0.44 eV from measured ones on average, or 51% of their mean depth. We count that as a miss. Any that it didn't find in the gap (7) count as at its edge. It gave no value for 3 more, which may be the harder ones. The tests of the method as it's run here weren't blind: the calculation, and our rules for which values count, were refined after results on those cases had been seen, though nothing was fitted to them. Localised holes have come out over 1 eV too deep, which for Li in MgO is over 150% of the measured depth."}, "values": {"host_band_gap_eV": 1.89, "stable_charges": [0, -1, -2], "transition_levels": [{"charges": "0/-1", "above_valence_band_eV": 0.01, "below_conduction_band_eV": 1.88}, {"charges": "-1/-2", "above_valence_band_eV": 1.12, "below_conduction_band_eV": 0.77}], "capture_of_a_carrier": {"charge_before": -1, "captures": "electron", "zero_phonon_line_eV": 0.77, "relaxation_energy_eV": 0.18, "mean_phonon_energy_meV": 20, "huang_rhys_factor": 9.0, "classical_barrier_to_nonradiative_capture_eV": 0.47, "emission_peak_if_radiative_eV": 0.59, "emission_width_at_300_K_eV": 0.23}}}}, "formation_energy_from_the_elements_in_mid_gap": {"about": "The guest comes from its element at 0 K, and any atom that it replaces returns to its own, so no compound limits their chemical potentials. The Fermi level is in the middle of HSE06's gap, and each method has its own lowest charge there. The elements have r²SCAN's structures and magnetic orders in each method, but for weak moments and moves worth under 0.05 eV, and any change that r²SCAN found in a larger supercell is added in each. Unless it's noted otherwise, the r²SCAN and rev-vdW-DF2 values are VASP's, shifted by our DFT code's difference from it on single points in r²SCAN. The HSE06 value comes from the same code and supercells as its levels, with no dispersion forces. The rev-vdW-DF2 value comes from single points in VASP on r²SCAN's structures and spins, at each charge within 0.5 eV of the lowest in r²SCAN. HSE06's and rev-vdW-DF2's formation energies haven't been checked against measurements. The charge in mid-gap is −1 in r²SCAN, −2 in HSE06.", "r²SCAN": {"program": "VASP, shifted towards our DFT code", "charge": -1, "energy_eV": 1.96}, "HSE06": {"program": "our DFT code", "charge": -2, "energy_eV": 1.99, "by_charge_with_fermi_level_at_valence_band_top_eV": {"0": 2.67, "−1": 2.94, "−2": 3.66}}, "rev-vdW-DF2": {"no_value": "In r²SCAN the state in mid-gap has a localised carrier that this functional isn't expected to hold, so it wasn't run."}, "agreement": {"on_the_sign": "they agree", "spread_eV": 0.03, "spread_as_percent_of_the_mean_size": 2}}, "explaining_quantities": {"about": "These are for the first supercell, and the charges that came out stable, except those whose energy is only an estimate. Each functional relaxes from the last one's structure, and stops once it's predicted to gain under 8 meV more (16 in r²SCAN, after its first step), so distances may be a few hundredths of an Å off its own minimum, or still the last one's. One k-point can split bonds that should be equal, by as much as 6% for a soft centre in a narrow gap, and so a splitting of that size doesn't show a real distortion. A guest's move off its site may be false too. Orbitals are Kohn–Sham ones at the supercell's one k-point, which misses the band edges, and count from that functional's own valence-band top with no correction for the cell's charge, so they aren't transition levels. The nearest atoms needn't all be bonded.", "host_band_edges_on_r²SCAN's_structure_with_the_mean_potentials_aligned": {"r²SCAN": {"valence_band_top_eV": 0.0, "conduction_band_bottom_eV": 1.28}, "HSE06": {"valence_band_top_eV": -0.18, "conduction_band_bottom_eV": 1.49}}, "host_static_permittivity_in_r²SCAN_principal_values": [12.6, 12.6, 12.6], "r²SCAN": {"moments_and_shares": "within VASP's atomic spheres", "nearest_atoms_of_the_replaced_atom_Å": {"As": [2.45, 2.45, 2.45, 2.45]}, "by_charge": {"0": {"is_settled": false, "nearest_atoms_Å": {"As": [2.35, 2.36, 2.41, 2.42]}, "guest_off_its_site_Å": 0.08, "largest_move_of_a_host_atom_Å": 0.09, "the_cell's_moment_μB": 2, "moment_on_the_guest_μB": 0.36, "highest_filled_orbital": {"eV": -0.31, "percent_on_the_guest": 23}, "lowest_empty_orbital": {"eV": -0.02, "percent_on_the_guest": 27}}, "-1": {"nearest_atoms_Å": {"As": [2.38, 2.38, 2.38, 2.39]}, "guest_off_its_site_Å": 0.01, "largest_move_of_a_host_atom_Å": 0.1, "percent_of_the_trapped_carrier_on_the_guest": 45}, "-2": {"nearest_atoms_Å": {"As": [2.35, 2.36, 2.36, 2.36]}, "guest_off_its_site_Å": 0.01, "largest_move_of_a_host_atom_Å": 0.1, "the_cell's_moment_μB": 0, "highest_filled_orbital": {"eV": 0.17, "percent_on_the_guest": 43}, "lowest_empty_orbital": {"eV": 2.06, "percent_on_the_guest": 2}}}}, "HSE06": {"moments_and_shares": "Hirshfeld's and Voronoi's, in our DFT code", "nearest_atoms_of_the_replaced_atom_Å": {"As": [2.45, 2.45, 2.45, 2.45]}, "by_charge": {"0": {"nearest_atoms_Å": {"As": [2.36, 2.38, 2.43, 2.44]}, "guest_off_its_site_Å": 0.08, "largest_move_of_a_host_atom_Å": 0.1, "the_cell's_moment_μB": 2, "moment_on_the_guest_μB": 0.39, "highest_filled_orbital": {"eV": -0.39, "percent_on_the_guest": 12}, "lowest_empty_orbital": {"eV": 0.29, "percent_on_the_guest": 18}}, "-1": {"nearest_atoms_Å": {"As": [2.38, 2.39, 2.39, 2.39]}, "guest_off_its_site_Å": 0.02, "largest_move_of_a_host_atom_Å": 0.12, "the_cell's_moment_μB": 1, "moment_on_the_guest_μB": 0.3, "highest_filled_orbital": {"eV": -0.23, "percent_on_the_guest": 13}, "lowest_empty_orbital": {"eV": 0.57, "percent_on_the_guest": 28}}, "-2": {"nearest_atoms_Å": {"As": [2.37, 2.37, 2.37, 2.37]}, "guest_off_its_site_Å": 0.01, "largest_move_of_a_host_atom_Å": 0.09, "the_cell's_moment_μB": 0, "highest_filled_orbital": {"eV": -0.01, "percent_on_the_guest": 21}, "lowest_empty_orbital": {"eV": 2.39, "percent_on_the_guest": 1}}}}, "DD-RSH-CAM": {"moments_and_shares": "Hirshfeld's and Voronoi's, in our DFT code", "nearest_atoms_of_the_replaced_atom_Å": {"As": [2.45, 2.45, 2.45, 2.45]}, "by_charge": {"0": {"nearest_atoms_Å": {"As": [2.44, 2.45, 2.46, 2.48]}, "guest_off_its_site_Å": 0.0, "largest_move_of_a_host_atom_Å": 0.11, "the_cell's_moment_μB": 0, "moment_on_the_guest_μB": 0.75, "highest_filled_orbital": {"eV": -0.47, "percent_on_the_guest": 5}, "lowest_empty_orbital": {"eV": -0.01, "percent_on_the_guest": 8}}, "-1": {"nearest_atoms_Å": {"As": [2.43, 2.43, 2.44, 2.44]}, "guest_off_its_site_Å": 0.01, "largest_move_of_a_host_atom_Å": 0.07, "the_cell's_moment_μB": 1, "moment_on_the_guest_μB": 0.84, "highest_filled_orbital": {"eV": -0.43, "percent_on_the_guest": 5}, "lowest_empty_orbital": {"eV": 2.2, "percent_on_the_guest": 56}}, "-2": {"nearest_atoms_Å": {"As": [2.38, 2.38, 2.38, 2.38]}, "guest_off_its_site_Å": 0.0, "largest_move_of_a_host_atom_Å": 0.08, "the_cell's_moment_μB": 0, "highest_filled_orbital": {"eV": -0.07, "percent_on_the_guest": 15}, "lowest_empty_orbital": {"eV": 2.43, "percent_on_the_guest": 1}}}}}, "structure": {"host": {"relaxed_in": "r²SCAN", "relaxed_by": "our DFT code", "cell": {"a": 5.671}, "sites": [["Ga", "3c", 0, 0.5, 0.5], ["Al", "1a", 0, 0, 0], ["As", "4e", 0.2498, 0.2498, 0.2498]], "starting_structure": "an ordered model of a disordered alloy, made by putting other elements into a structure from the Materials Project or the Crystallography Open Database and relaxing it with the learned potential PET-OMat"}, "defect_in_r²SCAN": {"supercell_vectors_Å": [[-5.671, -5.671, 5.671], [-5.671, 5.671, 5.671], [-5.671, 0.0, -11.342]], "the_16_nearest_atoms_from_the_guest_by_charge_Å": {"0, not settled": [["As", 1.42, -1.26, -1.39], ["As", -1.43, -1.25, 1.41], ["As", -1.39, 1.44, -1.35], ["As", 1.37, 1.44, 1.37], ["Ga", 0.01, -2.72, -2.8], ["Ga", -0.01, -2.72, 2.81], ["Ga", -2.83, -2.73, 0.02], ["Ga", 2.83, -2.73, -0.02], ["Ga", -2.83, 0.07, -2.81], ["Ga", 2.82, 0.07, 2.82], ["Ga", 0.01, 2.87, -2.8], ["Ga", -0.01, 2.87, 2.81], ["Ga", 2.81, 2.88, -0.01], ["Ga", 2.85, 0.05, -2.85], ["Ga", -2.83, 2.89, 0.01], ["Ga", -2.86, 0.06, 2.86]], "-1": [["As", 1.39, -1.32, -1.4], ["As", -1.4, -1.32, 1.39], ["As", 1.39, 1.33, 1.4], ["As", -1.41, 1.33, -1.4], ["Ga", 2.8, 2.78, 0.02], ["Ga", -0.02, 2.78, -2.8], ["Ga", -0.03, -2.78, 2.81], ["Ga", 0.03, 2.79, 2.8], ["Ga", -2.81, 2.78, -0.02], ["Ga", 2.81, -2.78, -0.04], ["Ga", 0.03, -2.78, -2.82], ["Ga", -2.81, -2.78, 0.02], ["Ga", 2.84, 0.03, 2.85], ["Ga", -2.86, -0.03, 2.84], ["Ga", 2.85, -0.04, -2.85], ["Ga", -2.85, 0.02, -2.85]], "-2": [["As", 1.35, -1.37, -1.36], ["As", -1.35, -1.37, 1.36], ["As", 1.36, 1.36, 1.36], ["As", -1.36, 1.36, -1.37], ["Ga", 2.8, 2.81, 0.05], ["Ga", -2.8, 2.81, -0.05], ["Ga", 0.04, 2.81, 2.8], ["Ga", 2.8, 0.05, 2.81], ["Ga", -0.04, 2.81, -2.8], ["Ga", -2.8, 0.05, -2.81], ["Ga", -2.81, -0.07, 2.8], ["Ga", 2.81, -0.07, -2.81], ["Ga", 2.81, -2.82, -0.06], ["Ga", -2.81, -2.82, 0.06], ["Ga", -0.07, -2.83, 2.81], ["Ga", 0.06, -2.83, -2.82]]}}}, "notes": {"on all the methods": ["Charges from +4 to −4 were calculated, in a supercell of 48 atoms whose images lie 9.8 Å apart. There, at one mean-value k-point, away from Γ, VASP relaxed 51 defect structures with PBEsol, and then, with r²SCAN, the best at each charge that the defect held. A relaxation stops, often at its first step in the second functional, once it is predicted to gain under 4 meV more in the first or 8 meV in the second (16 after its first step), and that gain is counted. One that runs out of steps may have up to 50 meV left. The size correction (after Kumagai and Oba) uses a static permittivity of 12.6. Of the structures in PBEsol, 24 began from random distortions, at charges of +1, 0, −1 and −2. Where PBEsol left other forms near the best there, the lowest few were relaxed in r²SCAN too. That stage found no clearly lower state that is counted.", "Only the nearest neighbours are listed, so longer bonds may be left out.", "Every value leaves out spin–orbit coupling, which in r²SCAN narrows the host's gap by 0.10 eV (8%).", "The host was relaxed with its symmetry kept. On a coarser k-mesh that both codes took, VASP's gap with the supercell's PAW files differs from our DFT code's in HSE06 by −0.017 eV (−1.0%), and in DD-RSH-CAM by −0.084 eV (−4.5%). The conduction-band bottom is set by our DFT code's gap, so depths below it from VASP's cells would change by as much against VASP's own.", "DD-RSH-CAM's share of exact exchange comes from the electronic permittivity in r²SCAN, and wasn't made self-consistent. Fitted to the screening in the random-phase approximation on r²SCAN's bands, its inverse range is 1.20 Å⁻¹.", "The search can still miss a lower structure. In 91 settled defects of a random sample, twelve further random starting structures at each charge that they held lowered the least energy at some Fermi level by over 0.1 eV in 11, in r²SCAN's first supercell. The median of those falls was 0.4 eV (17% of the gap), and the largest 1.9 eV. Counting unstable charges too, 27 of 424 states fell by over 0.1 eV. This record's values include no such further random structures.", "To scale any error here, 0.1 eV is 6% of this crystal's gap in HSE06. The tests and other runs of ours that the methods' notes cite mostly used earlier builds of the programs."], "on r²SCAN": ["Aligned by the mean electrostatic potential, HSE06's valence-band top lies 0.18 eV below r²SCAN's, and its conduction-band bottom 0.21 eV above r²SCAN's, whose gap is 1.28 eV with the supercell's settings. Unless it is said below, a deep level stays put while those edges move, so its depth changes by that edge's shift.", "With r²SCAN, VASP also relaxed the states that are stable or nearly so in a larger supercell, of 96 atoms whose images lie 13.9 Å apart, and corrected them likewise. That changed their energies by −0.28 eV at 0, −0.12 eV at −1, −0.13 eV at −1 with the hole trapped and −0.01 eV at −2. In that cell they and the perfect crystal were last relaxed with four k-points in place of one, which by itself changed their energies by up to 0.09 eV, except that a state with a trapped or a widely spread carrier kept one, and takes that change from a state without it. The results include those changes, while the structures and the relaxation that follows a capture are the first cell's. Any other charge takes the change of the nearest one that was repeated without a trapped carrier. Counting from the valence-band top, the first cell alone gave (0/−1) unsettled at 0.13 eV; (−1/−2) at 0.75 eV. A still larger cell might move (−1/−2) by up to as much again, either way.", "The level (0/−1) isn't settled, since if the localised hole comes out too deep, it comes out too near the valence band. The crossing (0/−2) doesn't depend on that, and lies 0.57 eV above the valence-band top. At the level (−1/−2) the hole is localised on a single Cu (one with 4 As neighbours), though it is at the point of spreading. Its energy is taken from the orbital that it empties, in the distorted cell with that orbital filled, since r²SCAN would spread it out, and moves with the valence-band top from r²SCAN to HSE06. No positive state was found to be stable in the gap (though the crossing (+1/0) lies only 0.39 eV inside the valence band).", "At a charge of −2, it has 4 As at 2.36 Å, where Al had 4 As at 2.45 Å. At a charge of 0, with two unpaired electrons and 53% of the atoms' spin on one Cu and two As, it has 4 As at 2.35 to 2.42 Å, where Al had 4 As at 2.45 Å. At a charge of −1 the defect has the localised hole. 45% of its orbital is on one Cu, with 15% in all on two As nearby. The Cu's 4 bonds to As, of 2.36 Å, lengthen by 0.03 Å.", "These energies put the crystal 3 meV per atom above its competing phases of other formulas, which is within the functional's error, so it is taken as level with them, which narrows the chemical potentials' range or fixes them.", "The following capture's numbers are only for information, and aren't settled, since the carrier is loosely trapped, and in an earlier test in GaN such a one's emission came out 0.8 eV too low, or 23% of its gap. At a charge of −1 the defect can capture an electron from the conduction-band bottom, which frees 0.80 eV. The atoms then move, by 2.2 amu^½ Å in mass-weighted distance, and give 0.13 eV to phonons, so the emission peaks at 0.67 eV. Of that relaxation, 0.03 eV is the correction for the cell's size, mostly for the ions' polarisation beyond it. The motion and its forces are only those within the cell. By the forces that set off that motion, the phonons' mean energy is 20 meV, and so the Huang–Rhys factor is 6.5. That makes the band 0.12 eV wide at half its height in the cold, and 0.20 eV at 300 K. The two states' parabolas cross 0.85 eV up, which is the classical barrier to capture without light. Any error in HSE06's gap passes into these energies.", "Where Cu has a partly filled d or f shell, its levels are less sure, since r²SCAN misplaces such a shell. The spin isn't settled, since in the first supercell, with no unpaired electrons the charge of 0 lies only about 0.06 eV higher than with two.", "These numbers aren't settled, and are only for information. With the Fermi level at the valence-band top, the formation energy came out at 4.52 eV at a charge of +4 and 3.12 eV at +3. Counted from the valence-band top, the runs put the level (0/−1) at 0.28 eV.", "With the Fermi level less than 0.46 eV below the conduction-band bottom its energy is below zero, so it would form until it had pushed the Fermi level back.", "At a charge of +2 and +1, where it isn't stable, the last carriers may be the band's own, which only so small a cell holds near the defect. In GaN, two holes that spread as far over their neighbours as this one still came out about 0.2 eV too deep, or 6% of its gap, in the larger supercell. The charge −1 is stable by only 0.30 eV, which is within this method's error, so it may not be stable at all.", "The chemical potentials rest on energies at 0 K in r²SCAN, by our DFT code, of the elements, the host and any competing phases, each relaxed within its symmetry and searched for lower magnetic states in small cells. Those phases were picked from lists of known and predicted crystals by earlier calculations and learned potentials' estimates, so one may have been missed. Unmeasured cells that seem to be only the host with a little of the guest weren't counted.", "The potentials depend on a compound of which our lists have no measured structure. If it isn't really so stable, the defect would usually cost less."], "on HSE06": ["Our DFT code then relaxed the perfect cell and eleven of the defect's structures in HSE06, on the same lattice. The perfect cell's atoms hardly moved. The valence-band top and the gap of 1.67 eV are HSE06's by our DFT code for the crystal's own cell, whose atoms were relaxed likewise, but on a k-mesh and with its symmetry kept. That hardly changed the gap.", "At each structure's end our DFT code searched for a lower electronic state, with the net spin free. The atoms were held in that search, so it can miss a state that is lower only once they have moved. For the states that count it found none more than 0.03 eV lower.", "At a charge of 0 the defect was also relaxed from the structure and spin that it has in DD-RSH-CAM, which gave no clearly lower state that it holds tightly.", "With r²SCAN, VASP also relaxed the states that are stable or nearly so in a larger supercell, of 96 atoms whose images lie 13.9 Å apart, and corrected them likewise. That changed their energies by −0.28 eV at 0, −0.13 eV at −1 and −0.01 eV at −2. In that cell they and the perfect crystal were last relaxed with four k-points in place of one, which by itself changed their energies by up to 0.09 eV, except that a state with a trapped or a widely spread carrier kept one, and takes that change from a state without it. HSE06 wasn't run in that cell, and its energies at those charges are given the same changes. A still larger cell might move a level by up to as much again, either way. Any other charge takes the change of the nearest one that was repeated without a trapped carrier. Where its own hole is spread and not trapped, that state takes the change of the one without it.", "As the Fermi level rises through the gap, the defect's charge goes from 0 to −1, then −2. (0/−1) lies 0.27 eV above the valence-band top and 1.40 eV below the conduction-band bottom. (−1/−2) lies 0.72 eV above the valence-band top and 0.95 eV below the conduction-band bottom. No positive state was found to be stable in the gap (though the crossing (+1/0) lies only 0.28 eV inside the valence band).", "Counting from the valence-band top, the study from r²SCAN's energies, in the same gap, has (0/−1) unsettled at 0.28 eV; (−1/−2) at 0.87 eV. That study's energy at a charge of −1 isn't plain r²SCAN's, whose self-interaction tends to spread a carrier. The trapped hole's energy is taken from its orbital, as calculated in the same structure without that carrier.", "At a charge of −2, it has 4 As at 2.37 Å, where Al had 4 As at 2.45 Å. At a charge of −1, with one unpaired electron and 42% of the atoms' spin on one Cu and one As, it has 4 As at 2.39 Å, where Al had 4 As at 2.45 Å. At a charge of 0, with two unpaired electrons and 57% of the atoms' spin on one Cu and three As, it has 4 As at 2.36 to 2.44 Å, where Al had 4 As at 2.45 Å.", "The defect's own relaxation in HSE06 gained 0.02 eV at +4, 0.02 eV at +3, 0.02 eV at +2, 0.02 eV at +1, 0.01 eV at 0, 0.01 eV at −1 and 0.01 eV at −2. With self-interaction taken out, the study in r²SCAN traps a hole 0.87 eV from the valence-band top, at a charge of −1. Methods can differ by half an eV or more on such a carrier, even on one structure.", "At a charge of −1 the defect can capture an electron from the conduction-band bottom, which frees 0.95 eV. The atoms then move, by 2.6 amu^½ Å in mass-weighted distance, and give 0.17 eV to phonons, so the emission peaks at 0.78 eV. Of that relaxation, 0.04 eV is the correction for the cell's size, mostly for the ions' polarisation beyond it. The motion and its forces are only those within the cell. By the forces that set off that motion, the phonons' mean energy is 21 meV, and so the Huang–Rhys factor is 8.0. That makes the band 0.14 eV wide at half its height in the cold, and 0.22 eV at 300 K. The two states' parabolas cross 0.93 eV up, which is the classical barrier to capture without light. Any error in HSE06's gap passes into these energies. Stiff modes rule the phonons' mean energy, so the Huang–Rhys factor is a lower bound. This isn't the light of a transition within Cu's own d or f shells, which wasn't calculated. This hybrid's light, as it's calculated here, wasn't checked against measurement. This capture's relaxation rests on one k-point in the first supercell, and has no usable check on more. ", "Where Cu has a partly filled d or f shell, its levels are less sure, since its starting structures and spins come from semilocal functionals, and a hybrid too can misplace such a shell."], "on DD-RSH-CAM": ["Our DFT code then relaxed the perfect cell and ten of the defect's structures in DD-RSH-CAM, on the same lattice. The perfect cell's atoms moved by up to 0.01 Å, which gained 0.01 eV, and the defect's structures were given the same moves beforehand. The valence-band top and the gap of 1.89 eV are DD-RSH-CAM's by our DFT code for the crystal's own cell, whose atoms were relaxed likewise, but on a k-mesh and with its symmetry kept. That widened the gap by 0.01 eV. DD-RSH-CAM's share of exact exchange falls from 100% at short range to 9% at long range, which is the inverse of the crystal's electronic permittivity, and is half way between at 0.4 Å.", "At each structure's end our DFT code searched for a lower electronic state, with the net spin free. The atoms were held in that search, so it can miss a state that is lower only once they have moved. At a charge of 0 the state that counts is that search's, with opposed moments and no net spin, and lies 0.16 eV below the state with no net spin from which the search began, which is part of its gain on relaxing.", "With r²SCAN, VASP also relaxed the states that are stable or nearly so in a larger supercell, of 96 atoms whose images lie 13.9 Å apart, and corrected them likewise. That changed their energies by −0.28 eV at 0, −0.13 eV at −1 and −0.01 eV at −2. In that cell they and the perfect crystal were last relaxed with four k-points in place of one, which by itself changed their energies by up to 0.09 eV, except that a state with a trapped or a widely spread carrier kept one, and takes that change from a state without it. DD-RSH-CAM wasn't run in that cell, and its energies at those charges are given the same changes. A still larger cell might move a level by up to as much again, either way. Any other charge takes the change of the nearest one that was repeated without a trapped carrier. Where its own hole is spread and not trapped, that state takes the change of the one without it.", "As the Fermi level rises through the gap, the defect's charge goes from 0 to −1, then −2. (0/−1) lies 0.01 eV above the valence-band top and 1.88 eV below the conduction-band bottom. (−1/−2) lies 1.12 eV above the valence-band top and 0.77 eV below the conduction-band bottom. No positive state was found to be stable in the gap (though the crossing (+1/0) lies only 0.29 eV inside the valence band).", "Counting from the valence-band top, the study from r²SCAN's energies, in HSE06's gap of 1.7 eV, has (0/−1) unsettled at 0.28 eV; (−1/−2) at 0.87 eV. That puts (−1/−2) 0.80 eV below HSE06's conduction-band bottom. That study's energy at a charge of −1 isn't plain r²SCAN's, whose self-interaction tends to spread a carrier. The trapped hole's energy is taken from its orbital, as calculated in the same structure without that carrier.", "At a charge of −2, it has 4 As at 2.38 Å, where Al had 4 As at 2.45 Å. At a charge of −1, with one unpaired electron and 83% of the atoms' spin on one Cu, it has 4 As at 2.43 Å, where Al had 4 As at 2.45 Å. At a charge of 0, it has 4 As at 2.44 to 2.48 Å, where Al had 4 As at 2.45 Å.", "The defect's own relaxation in DD-RSH-CAM gained 0.06 eV at +4, 0.05 eV at +3, 0.07 eV at +2, 0.04 eV at +1, 0.18 eV at 0, 0.09 eV at −1 and 0.03 eV at −2. With self-interaction taken out, the study in r²SCAN traps a hole 0.87 eV from the valence-band top, at a charge of −1. Methods can differ by half an eV or more on such a carrier, even on one structure.", "At a charge of −1 the defect can capture an electron from the conduction-band bottom, which frees 0.77 eV. The atoms then move, by 2.5 amu^½ Å in mass-weighted distance, and give 0.18 eV to phonons, so the emission peaks at 0.59 eV. Of that relaxation, 0.05 eV is the correction for the cell's size, mostly for the ions' polarisation beyond it. The motion and its forces are only those within the cell. By the forces that set off that motion, the phonons' mean energy is 20 meV, and so the Huang–Rhys factor is 9.0. That makes the band 0.14 eV wide at half its height in the cold, and 0.23 eV at 300 K. The two states' parabolas cross 0.47 eV up, which is the classical barrier to capture without light. Any error in DD-RSH-CAM's gap passes into these energies. Stiff modes rule the phonons' mean energy, so the Huang–Rhys factor is a lower bound. This isn't the light of a transition within Cu's own d or f shells, which wasn't calculated. This hybrid's light, as it's calculated here, wasn't checked against measurement. This capture's relaxation rests on one k-point in the first supercell, and has no usable check on more. ", "Where Cu has a partly filled d or f shell, its levels are less sure, since its starting structures and spins come from semilocal functionals, and a hybrid too can misplace such a shell."]}, "run_times": ["HSE06 single point, with a search for lower states, in our DFT code, 2 runs (48 atoms): 184 to 217 s each on 8 vCPUs (AMD EPYC, Intel Xeon).", "HSE06 relaxation, with a search for lower states, in our DFT code, 12 runs (48 atoms): 74 to 3,028 s each on 8 vCPUs (AMD EPYC, Intel Xeon).", "HSE06 band edges of the host in our DFT code, 2 runs (8 atoms): 12 s each on 16 vCPUs (AMD EPYC).", "HSE06 relaxation of the host's own cell in our DFT code (8 atoms): 14 s on 8 vCPUs (AMD EPYC).", "DD-RSH-CAM single point, with a search for lower states, in our DFT code, 2 runs (48 atoms): 190 to 248 s each on 8 vCPUs (AMD EPYC, Intel Xeon).", "DD-RSH-CAM relaxation, with a search for lower states, in our DFT code, 11 runs (48 atoms): 203 to 4,631 s each on 8 vCPUs (AMD EPYC, Intel Xeon).", "DD-RSH-CAM band edges of the host in our DFT code, 2 runs (8 atoms): 10 to 16 s each on 16 vCPUs (AMD EPYC, Intel Xeon).", "DD-RSH-CAM relaxation of the host's own cell in our DFT code (8 atoms): 29 s on 8 vCPUs (Intel Xeon).", "HSE06 single point of a reference in our DFT code, 2 runs (1 atoms): 7 to 14 s each on 8 vCPUs (AMD EPYC).", "r²SCAN single point, with a search for lower states, in our DFT code, 4 runs (48 atoms): 39 to 115 s each on 8 vCPUs (AMD EPYC, Intel Xeon).", "r²SCAN single point of a reference in our DFT code, 2 runs (1 atoms): 3 to 4 s each on 8 vCPUs (AMD EPYC)."]}